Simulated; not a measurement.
{"formula": "Ca2WO5", "space_group": "P2_1/c", "property": "Seebeck coefficient against doping and temperature", "of": {"carriers": "electrons"}, "method": {"name": "Boltzmann equation at a constant relaxation time, on r²SCAN's bands with spin–orbit coupling", "program": "The DFT code and BoltzTraP2 26.3.1", "known_error": "In our only tests with gaps over 1 eV in r²SCAN, on three oxides and TiCoSb, whose gaps reach 2.2 eV, it fell short of all 14 measured coefficients, typically by a third. Our checks add no k-points between the lines that a note describes, so a value can occasionally be off by several times what they show, above all where many bands cross near an edge, as in a supercell."}, "notes": ["Each mass is that of one parabolic band with as many electrons and the same conductivity or Seebeck coefficient.", "While one sign of carrier conducts, the coefficient depends on how the relaxation time changes with energy, and not on its length. The second set of values has scattering in proportion to the density of states, which in doped crystals missed measurements by more, nearly always falling short, and sometimes had the wrong sign.", "Doping only moves the Fermi level in the static crystal's bands, which is crude at 10²¹ per cm³. Phonon drag and polarons are left out, and whether the crystal can be so doped or so heated isn't calculated.", "The remaining notes are on the crystal's structure and ground state.", "In a wide-gap oxide of Ti, V, Nb, Ta, Mo or W, the gap in r²SCAN is typically 0 to 15% below the measured edge of absorption, by our tests."], "caution": "Some of these results are doubtful; see the notes after them.", "values": {"net_doping_per_cm3": [1e+18, 1e+19, 1e+20, 1e+21], "seebeck_coefficient_microvolt_per_K": {"300 K": [-684, -487, -298, -135], "600 K": [-775, -576, -379, -185], "900 K": [-801, -603, -404, -204]}, "seebeck_coefficient_with_scattering_by_density_of_states_microvolt_per_K": {"300 K": [-573, -376, -190, -95], "600 K": [-727, -529, -336, -176], "900 K": [-786, -588, -391, -204]}, "seebeck_coefficient_by_axis_microvolt_per_K": {"best conducting": {"300 K": [-708, -510, -320, -149], "600 K": [-788, -590, -392, -194], "900 K": [-809, -610, -412, -210]}, "second": {"300 K": [-622, -424, -232, -58], "600 K": [-693, -494, -296, -96], "900 K": [-723, -525, -326, -124]}, "third": {"300 K": [-608, -411, -219, -48], "600 K": [-685, -486, -288, -90], "900 K": [-723, -525, -327, -128]}}, "conductivity_over_relaxation_time_1e18_per_ohm_m_s": {"300 K": [0.0097, 0.097, 0.94, 8.0], "600 K": [0.0078, 0.078, 0.77, 7.2], "900 K": [0.0069, 0.069, 0.68, 6.5]}, "conductivity_over_relaxation_time_by_axis_1e18_per_ohm_m_s": {"best conducting": {"300 K": [0.022, 0.22, 2.1, 21], "600 K": [0.02, 0.2, 2.0, 20], "900 K": [0.019, 0.19, 1.9, 18]}, "second": {"300 K": [0.0043, 0.042, 0.38, 2.0], "600 K": [0.0019, 0.019, 0.18, 1.2], "900 K": [0.0011, 0.011, 0.11, 0.83]}, "third": {"300 K": [0.0032, 0.031, 0.28, 1.3], "600 K": [0.0013, 0.013, 0.12, 0.79], "900 K": [0.00076, 0.0076, 0.073, 0.55]}}, "fermi_level_above_the_conduction_band_bottom_eV": {"300 K": [-0.13, -0.07, -0.01, 0.07], "600 K": [-0.33, -0.22, -0.1, 0.04], "900 K": [-0.55, -0.38, -0.19, 0.0]}, "conductivity_mass_in_electron_masses": {"300 K": [2.9, 2.9, 3.0, 3.5], "600 K": [3.6, 3.6, 3.7, 3.9], "900 K": [4.1, 4.1, 4.1, 4.3]}, "seebeck_mass_in_electron_masses": {"300 K": [4.4, 4.4, 4.6, 5.3], "600 K": [4.4, 4.4, 4.4, 4.2], "900 K": [3.6, 3.6, 3.6, 3.3]}, "highest_power_factor_over_relaxation_time_1e10_W_per_m_K2_s": {"300 K": 15, "600 K": 25, "900 K": 27}, "doping_at_that_power_factor_per_cm3": {"300 K": 8e+20, "600 K": 1e+21, "900 K": 1e+21}, "seebeck_coefficient_at_that_power_factor_microvolt_per_K": {"300 K": -148, "600 K": -185, "900 K": -204}, "gap_of_these_bands_eV": 3.16}, "structure": {"cell": {"a": 7.435, "b": 5.285, "c": 11.062, "beta": 109.11}, "sites": [["Ca", "4e", 0.1542, 0.0812, 0.3137], ["Ca", "4e", 0.3406, 0.5103, 0.1292], ["W", "2a", 0, 0, 0], ["W", "2b", 0.5, 0, 0], ["O", "4e", 0.0055, 0.229, 0.6126], ["O", "4e", 0.1139, 0.7033, 0.6457], ["O", "4e", 0.2511, 0.1277, 0.0003], ["O", "4e", 0.3929, 0.6926, 0.9276], ["O", "4e", 0.4438, 0.1538, 0.8332]], "relaxed_in": "r²SCAN", "starting_structure": "a calculated one from the Materials Project"}, "ground_state": {"method": "r²SCAN", "program": "dft", "energy_above_hull_meV_per_atom": 41, "magnetic_order": "none"}, "notes_on_the_results": {"notes": ["The bands have a gap of 3.16 eV, against a gap of 3.22 eV without spin–orbit coupling.", "Within 0.3 eV of their bottom, the conduction bands have minima at Γ (one valley) and at the zone-boundary point k = (0, 0.5, 0.5) (one valley, shared by 2 bands, 0.05 eV higher). Here k is in the reciprocal axes of the conventional cell. Valleys with a barrier of under 15 meV between them count as one. Where two bands cross, the interpolation can make the crossing look like a valley.", "The sums count the calculated bands' states within 1.2 eV of the band edges, with BoltzTraP2's limit on the Fermi function's argument (fd._FD_XMAX) set to 60. For the second set, our script finds the mean squared velocity at each energy in bins of 0.005 meV, on up to eight randomly shifted k-meshes.", "BoltzTraP2 interpolated the bands from 296 k-points that symmetry leaves distinct, and misses further points near the edges by about 1 meV. The crystal's lattice planes lie up to 10.5 Å apart, so each k-point near a band edge was put on a line of 12 across the zone, at right angles to those planes. As a check, the sums were repeated with lines of half as many, and with a Fourier series that is smoother from one line to the next, each time with other random shifts. That changes the given tables of Seebeck coefficients and conductivities by 2% or less, with a coefficient's size taken as at least 86 μV/K and at most 500.", "The values without an axis are for grains of all orientations side by side. In so low a symmetry the axes are the conductivity's principal ones, which are found anew at each doping and temperature. It can conduct under 5% as well along the second and along the third as it does at best, so the coefficient there is of little use.", "The highest power factor is sought among the dopings of 10¹⁷ to 10²¹ per cm³ that give the coefficient the carriers' own sign, and leave the Fermi level within 0.5 eV of the gap. At 600 and 900 K it is still rising at one of those limits.", "The remaining notes are on the crystal's structure and ground state.", "Learned potentials relaxed some other structures of this formula and put them higher, and DFT didn't calculate them, so one may still be lower."]}, "run_times": {"this_property": ["r²SCAN+SOC single point with band energies, 2 runs (32 atoms, 24 k-points): 50 s (bands at 33 k-points) and 2.2 min (bands at 126 k-points) on 16 vCPUs (AMD EPYC).", "r²SCAN+SOC single point with band energies, 2 runs (32 atoms, 24 k-points): 95 s (bands at 86 k-points) and 4.8 min (bands at 85 k-points) on 16 vCPUs (Intel Xeon).", "BoltzTraP2, band interpolation and Boltzmann transport, 3 runs (32 atoms, 28 bands): from 21 s (152 irreducible k-points) to 34 s (296 irreducible k-points) on 4 vCPUs (Intel Xeon), summing to 83 s.", "BoltzTraP2, band interpolation and search for valleys (32 atoms, 28 bands, 131 irreducible k-points): 2 s on 4 vCPUs (AMD EPYC).", "Together these used 2.6 vCPU-hours."]}}